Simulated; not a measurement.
{"formula": "Cs2NaBiCl6", "space_group": "Fm-3m", "property": "electronic permittivity and Born charges", "method": {"name": "HSE06 perturbation theory, with the ions held, on the structure from r²SCAN+rVV10", "program": "dft", "known_error": "In our tests of HSE06 on 19 crystals without moments, the electronic permittivity was typically 2% from the measured one, and at worst 35% too low."}, "notes": ["The indices and the reflectance, at normal incidence, hold well below the gap and above the vibrations, and the polarisability is by Clausius and Mossotti's relation.", "Tensors have x along a and y in the plane of a and b, and a Born tensor is that of the atom at its site's listed position, with a row for each direction of the field.", "The structure's stability wasn't tested in HSE06.", "The values leave out spin–orbit coupling.", "The remaining notes are on the crystal's structure and ground state.", "Without spin–orbit coupling, the gap in r²SCAN+rVV10 of a compound of Pb, Bi or Po can be far wider than the real one, as it is in PbTe and Bi₂Te₃.", "With spin–orbit coupling a gap in r²SCAN+rVV10 is usually too narrow, so it needn't be nearer the real one than the gap without."], "structure": {"cell": {"a": 10.767}, "sites": [["Cs", "8c", 0.25, 0.25, 0.25], ["Na", "4a", 0, 0, 0], ["Bi", "4b", 0.5, 0.5, 0.5], ["Cl", "24e", 0.2502, 0, 0]], "relaxed_in": "r²SCAN+rVV10", "starting_structure": "a measured one from the Crystallography Open Database"}, "values": {"electronic_permittivity": 2.93, "refractive_index": 1.71, "principal_refractive_indices": [1.712, 1.712, 1.712], "birefringence": 0.0, "reflectance_below_the_gap": 0.069, "electronic_polarisability_Å3_per_formula_unit": 29.2, "electronic_permittivity_tensor": [[2.93, 0, 0], [0, 2.93, 0], [0, 0, 2.93]], "born_charges_e": [{"site": "Cs", "mean": 1.31}, {"site": "Na", "mean": 1.45}, {"site": "Bi", "mean": 3.99}, {"site": "Cl", "mean": -1.34, "tensor": [[-2.44, 0, 0], [0, -0.8, 0], [0, 0, -0.8]]}]}, "ground_state": {"method": "r²SCAN+rVV10", "program": "dft", "energy_above_hull_meV_per_atom": 0, "magnetic_order": "none"}, "run_times": {"this_property": ["HSE06 single point (10 atoms, 2×2×2 k-mesh): 5 s on 16 vCPUs (AMD EPYC).", "HSE06 DFPT permittivity and Born charges with their ground state (10 atoms, 2×2×2 k-mesh, further k-points of its own for the field's response): 29 s on 16 vCPUs (AMD EPYC).", "Together these used 9.1 vCPU-minutes."]}}